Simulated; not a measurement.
{"formula": "LuTaO4", "space_group": "P2/c", "property": "core-level shift in X-ray photoemission", "of": {"line": "Ta 4f", "reference": "tantalum, in space group 229"}, "method": {"name": "r²SCAN without spin–orbit coupling, with a core electron taken out of one atom in a supercell of 48 atoms, and the valence electrons relaxed (ΔSCF). Our own script subtracts the reference crystal's result", "program": "VASP 6.6.1, with our DFT code and pydefect 0.10.1 for a charged supercell's images", "known_error": "In our tests on 16 lines of oxides with a gap, 11 shifts were 0.4 to 1.5 eV above the measured ones, by 1.1 on average, and the others, which were Ti's and those of the narrow-gap Bi₂O₂Se, were up to 0.8 below them."}, "notes": ["The hole leaves the supercell charged. The screening part includes a correction of +0.57 eV for its periodic images, with the electrons' permittivity of 4.3 to 4.6 that our DFT code gives in r²SCAN.", "Counted from the valence band's top, as the known error's measurements of such crystals are too, a shift tells as much of that top as of the atom's charge. Counted from the Fermi level, as most spectra are, the line would lie higher by up to that top's real distance from the conduction band. The top is r²SCAN's, whose error differs between kinds of state, so a small shift between two crystals with unlike tops may be the functional's.", "The f states of Lu are treated as ordinary bands, without spin–orbit coupling or a correction for their correlation. If they lie at the valence band's top, the energy, which is counted from there, is less sure than usual.", "A positive shift is a higher binding energy than the reference's. The initial-state part is from the level's depth in the ground state, and the screening part is positive where the hole is screened less well than in the reference. Satellites, vibrations and surfaces are left out.", "The level's depth is from the crystal's own cell, and the screening part from two runs of the supercell with the same settings, with the hole and without. There the hole's atom is a species of its own, and the others may have softer PAW files.", "The reference was calculated at its measured structure.", "The remaining notes are on the crystal's structure and ground state.", "In a wide-gap oxide of Ti, V, Nb, Ta, Mo or W, the gap in r²SCAN is typically 0 to 15% below the measured edge of absorption, by our tests.", "With spin–orbit coupling a gap in r²SCAN is usually too narrow, so it needn't be nearer the real one than the gap without."], "structure": {"cell": {"a": 5.054, "b": 5.428, "c": 5.232, "beta": 96.04}, "sites": [["Lu", "2e", 0, 0.2309, 0.25], ["Ta", "2f", 0.5, 0.6967, 0.25], ["O", "4g", 0.2476, 0.0833, 0.595], ["O", "4g", 0.267, 0.4326, -0.0008]], "relaxed_in": "r²SCAN", "starting_structure": "a calculated one from the Materials Project"}, "values": {"binding_energy_from_the_valence_band_top_eV": 23.41, "binding_energy_shift_eV": 1.81, "initial_state_part_eV": -0.16, "screening_part_eV": 1.97, "counted_from": "the valence band's top", "reference_counted_from": "the Fermi level"}, "ground_state": {"method": "r²SCAN", "program": "our DFT code", "energy_above_hull_meV_per_atom": 0, "magnetic_order": "none"}, "run_times": {"this_property": ["Our DFT code, r²SCAN DFPT permittivity and Born charges with their ground state (12 atoms, 72 k-points, 288-point k-mesh for the field's response in a reduced basis): 66 s on 16 vCPUs (AMD EPYC).", "pydefect, image-charge correction: 2 s on 4 vCPUs (AMD EPYC).", "Its runs, timed or not, include those on its reference."]}}